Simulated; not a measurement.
{"formula": "Na2Ni(CO3)(SO4)", "space_group": "P2_1/m", "property": "Bader charges", "method": {"name": "r²SCAN+U (U = 2.4 eV on Ni), with Bader's analysis of the density", "program": "our DFT code", "known_error": "In our tests on over 100 crystals, our DFT code's and VASP's mean charges of an element differed by 0.01 e in the median, and by about 0.3 e at most, in perchlorates, where our DFT code's match a calculation with all the electrons."}, "notes": ["Sites are numbered by element in the order of the structure's list, and are given only where an element's atoms differ by 0.05 e or more.", "A Bader charge is not an oxidation state: in a salt it's usually smaller, and in an alloy it also counts how the atoms share the space.", "Our own script averages the atoms' charges, and gives any maximum of the density on a bond between two like atoms of a non-metal or metalloid to those atoms.", "The remaining notes are on the crystal's structure and ground state.", "In our tests on oxides of divalent Mn or Ni, the gap in r²SCAN with a U was mostly too narrow, by up to 1.8 eV.", "r²SCAN+U can choose the wrong magnetic order, or give one to a crystal that really has none."], "values": {"mean_charges_e": {"Na": 0.9, "Ni": 1.38, "C": 2.37, "S": 4.08, "O": -1.38}, "charges_of_unlike_sites_e": {"O1": -1.43, "O2": -1.29, "O3": -1.42, "O4": -1.35, "O5": -1.29, "O6": -1.43}, "mean_basin_volumes_Å3": {"Na": 8.7, "Ni": 9.4, "C": 3.4, "S": 3.5, "O": 16.1}}, "structure": {"cell": {"a": 5.168, "b": 6.586, "c": 8.87, "beta": 91.49}, "sites": [["Na", "4f", 0.2293, 0.001, 0.283], ["Ni", "2e", 0.7792, 0.25, 0.1459], ["C", "2e", 0.7167, 0.25, 0.4168], ["S", "2e", 0.28, 0.25, 0.9222], ["O", "2e", 0.1633, 0.25, 0.0734], ["O", "2e", 0.5273, 0.25, 0.3161], ["O", "2e", 0.5686, 0.25, 0.9416], ["O", "2e", 0.6798, 0.25, 0.5555], ["O", "2e", 0.9448, 0.25, 0.3585], ["O", "4f", 0.1954, 0.0688, 0.8366]], "relaxed_in": "r²SCAN+U (U = 2.4 eV on Ni)", "starting_structure": "a calculated one from the Materials Project"}, "ground_state": {"method": "r²SCAN+U", "program": "our DFT code", "energy_above_hull_meV_per_atom": 56, "magnetic_order": "antiferromagnetic"}, "notes_on_the_results": {"notes": ["The basins leave out 3% of the cell, where the density is under 0.001 electrons per bohr³."]}, "run_times": {"this_property": ["Our DFT code, r²SCAN+U single point with Bader charges (48 atoms, 60 k-points, spin-polarised): 1.8 min on 16 vCPUs (Intel Xeon)."]}}